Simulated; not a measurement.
{"formula": "SrCa2SbN", "space_group": "P4/mmm", "property": "lattice thermal conductivity", "of": {"temperature_K": 300}, "method": {"name": "the phonons' Boltzmann equation with three-phonon, four-phonon and isotope scattering, and wave-like tunnelling between branches, on forces from r²SCAN", "program": "The DFT code, phono3py 4.13 and FourPhonon 1.3, with our own scripts for the force constants", "known_error": "In our test of r²SCAN near 300 K on 44 crystals that are bonded in three dimensions, it lay typically 13% above single crystals' measured values and 50% above polycrystals', and one in ten was off by a factor of 2."}, "notes": ["Sr and Ca are ordered here on sites with like surroundings, over which a real sample may mix them at random. The conductivity is the ordered model's. Scattering by disorder is left out, so the disordered alloy's may be several times lower, above all where it mixes unlike masses.", "The conductivity is a mean over directions, for the perfect lattice as it is at 0 K, whether or not that survives to this temperature.", "The force constants were fitted to the forces in 102 randomly displaced supercells, with Born charges found by perturbation theory with r²SCAN.", "The strongest bonds set the cubic forces' share, which says little of a loosely held atom.", "The carriers' medians are weighted by the heat that each mode carries, and that of the free path needn't be the product of the other two. These medians follow whichever modes still carry the heat, so more scattering can raise them.", "Branches are counted from the lowest at each wavevector.", "The phonons' mesh has 2,925 wavevectors, and a listed mode's share of the heat is that of all its equivalent wavevectors together. The modes nearest Γ also stand for the longer waves that the mesh misses, so their shares, and those of the lowest frequencies, depend on the mesh.", "Tunnelling between branches is in the conductivity, and is left out of the shares of the heat and of the medians.", "Wavevectors q are in the reciprocal axes of the conventional cell.", "The values leave out spin–orbit coupling."], "caution": "The crystal's structure or ground state is in some doubt; see the notes after the results.", "values": {"conductivity_W_per_m_K": 4.3, "conductivity_by_axis_W_per_m_K": {"a": 4.6, "b": 4.6, "c": 3.5}, "isotopically_pure_conductivity_W_per_m_K": 4.3, "conductivity_in_100_nm_grains_W_per_m_K": 3.4, "conductivity_by_axis_within_one_100_nm_grain_W_per_m_K": {"a": 3.7, "b": 3.7, "c": 2.8}, "frequency_below_which_heat_is_carried_in_100_nm_grains_cm-1": {"50%": 92, "90%": 299}, "percent_of_heat_by_the_lowest_three_branches_in_100_nm_grains": 47, "lattice_thermal_diffusivity_mm2_per_s": 2.7, "isochoric_heat_capacity_MJ_per_m3_K": 1.56, "heat_carriers": {"median_free_path_nm": 8.7, "median_speed_km_per_s": 2.6, "median_lifetime_ps": 5.1, "percent_of_heat_capacity_that_carries_half_the_heat": 5.1}, "frequency_below_which_heat_is_carried_cm-1": {"50%": 73, "90%": 264}, "percent_of_heat_by_frequency_cm-1": {"0 to 50": 30, "50 to 100": 34, "100 to 150": 15, "150 to 200": 8, "200 to 250": 3, "250 to 300": 3, "300 to 350": 3, "over 350": 4}, "percent_of_heat_by_branch": {"1": 14, "2": 22, "3": 21, "4": 8, "5": 4, "6": 3, "7 to 15": 28}, "modes_that_carry_the_most_heat": [{"branch": 3, "at": "q = (1/15, 0, 1/13)", "equivalent_wavevectors": 8, "frequency_cm-1": 35, "speed_km_per_s": 4.8, "lifetime_ps": 30, "percent_of_heat": 2.6}, {"branch": 3, "at": "q = (1/15, 0, 0)", "equivalent_wavevectors": 4, "frequency_cm-1": 24, "speed_km_per_s": 5.2, "lifetime_ps": 46, "percent_of_heat": 2.5}, {"branch": 3, "at": "q = (1/15, 1/15, 1/13)", "equivalent_wavevectors": 8, "frequency_cm-1": 43, "speed_km_per_s": 4.8, "lifetime_ps": 24, "percent_of_heat": 1.8}, {"branch": 2, "at": "q = (1/15, 0, 0)", "equivalent_wavevectors": 4, "frequency_cm-1": 17, "speed_km_per_s": 3.7, "lifetime_ps": 63, "percent_of_heat": 1.7}, {"branch": 3, "at": "q = (1/15, 1/15, 0)", "equivalent_wavevectors": 4, "frequency_cm-1": 36, "speed_km_per_s": 5.2, "lifetime_ps": 32, "percent_of_heat": 1.6}, {"branch": 2, "at": "q = (1/15, 0, 1/13)", "equivalent_wavevectors": 8, "frequency_cm-1": 23, "speed_km_per_s": 3.4, "lifetime_ps": 32, "percent_of_heat": 1.4}, {"branch": 3, "at": "q = (2/15, 1/15, 1/13)", "equivalent_wavevectors": 16, "frequency_cm-1": 57, "speed_km_per_s": 4.2, "lifetime_ps": 12, "percent_of_heat": 1.1}, {"branch": 3, "at": "q = (0, 0, 1/13)", "equivalent_wavevectors": 2, "frequency_cm-1": 27, "speed_km_per_s": 5.2, "lifetime_ps": 37, "percent_of_heat": 1.1}], "heat_capacity_weighted_anharmonic_linewidth_percent_of_frequency": 2.4, "cubic_forces_at_classical_thermal_displacements_percent_of_harmonic": 14, "four_phonon_percent_of_heat_carrying_phonons_scattering": 15, "tunnelling_percent_of_conductivity": 4}, "structure": {"cell": {"a": 4.885, "c": 5.142}, "sites": [["Sr", "1a", 0, 0, 0], ["Ca", "2e", 0, 0.5, 0.5], ["Sb", "1c", 0.5, 0.5, 0], ["N", "1b", 0, 0, 0.5]], "relaxed_in": "r²SCAN", "starting_structure": "a calculated one from the Alexandria database"}, "ground_state": {"method": "r²SCAN", "program": "dft", "energy_above_hull_meV_per_atom": 21, "magnetic_order": "none"}, "notes_on_the_results": {"notes": ["The conductivity would be 20% higher without four-phonon scattering, and 2% lower in the relaxation-time approximation.", "Our own correction for the longest sound waves, which phono3py's mesh samples poorly, gives 7% of the conductivity.", "The grains' walls are taken to scatter every phonon. The conductivity in grains includes 0.18 W/(m K) of tunnelling, which was calculated again with the walls' scattering added to the modes' widths. The values by axis within one grain include tunnelling.", "Tunnelling isn't calculated again for the mean values without four-phonon scattering and with one isotope of each element, but is held at 0.18 W/(m K).", "By the fitted force constants, the lowest optical mode at Γ is 75 cm⁻¹, moving the atoms mostly along c, with 59% of its kinetic energy on Sb, 22% on Ca and 18% on Sr; and the lowest mode of the waves that double the cell, at M, is 43 cm⁻¹, moving the atoms mostly perpendicular to c, with 100% of its kinetic energy on Ca. A mode can be low because its atoms are heavy, so these shares needn't show which atom is held most loosely.", "A separate calculation of its harmonic spectrum, by frozen waves, found no imaginary mode at its own wavevectors.", "The remaining notes are on the crystal's structure and ground state.", "Without spin–orbit coupling, a narrow gap in r²SCAN of a compound of Sb, Te, Hg or Tl can be too wide as well as too narrow."]}, "run_times": {"this_property": ["Drawing of randomly displaced supercells: 2 s on 4 vCPUs (Intel Xeon).", "r²SCAN single point, 96 runs: from 9 s (20 atoms, 2×2×2 k-mesh) to 31 s (30 atoms, 12 k-points) on 4 vCPUs, summing to 33 min.", "r²SCAN single point, 10 runs (30 atoms): from 10 s (16 k-points) to 28 s (24 k-points) on 16 vCPUs, summing to 2.7 min.", "r²SCAN DFPT permittivity and Born charges with their ground state (5 atoms, 320 k-points, further k-points of its own for the field's response): 38 s on 16 vCPUs (AMD EPYC).", "phono3py and FourPhonon, phonon Boltzmann transport with three-phonon scattering and randomly sampled four-phonon processes, after a fit of force constants to given forces (5 atoms, 2,925 three-phonon q-points): 2.9 min on 16 vCPUs (AMD EPYC).", "Together these used 3.8 vCPU-hours."]}}